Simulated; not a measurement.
{"formula": "Ti2Se3", "space_group": "C2/m", "property": "band gap", "method": {"name": "HSE06, without phonons or spin–orbit coupling", "program": "dft", "known_error": "In our tests on 44 magnetic insulators of 3d metals, HSE06 missed the measured gap, mostly an edge of absorption, by 0.7 eV on average, and was usually too wide."}, "notes": ["Whether the gap is direct is judged in the zone of the magnetic cell, which is twice as large as the crystal's primitive cell and folds its bands.", "HSE06 can hold up moments and open a false gap in a compound that is really a metal, as many with one d electron or a mixed valence are.", "The remaining notes are on the crystal's structure and ground state.", "Without a U, r²SCAN can turn an insulating sulfide or selenide with moments into a metal, as r²SCAN did GaV₄S₈ in our tests, though most such metals had no gap in HSE06 either.", "r²SCAN can give a metal moments that are too large, or that the real one lacks, and can choose the wrong order."], "caution": "The crystal's structure or ground state is in some doubt; see the notes after the results.", "values": {"band_gap_eV": 0.59, "gap_type": "direct", "least_direct_gap_eV": 0.59, "sizes_of_the_largest_moments_within_atomic_spheres_μB": {"Ti": 0.81}}, "structure": {"cell": {"a": 6.271, "b": 10.864, "c": 6.389, "beta": 108.52}, "sites": [["Ti", "2a", 0, 0, 0], ["Ti", "2d", 0, 0.5, 0.5], ["Ti", "4g", 0, 0.3235, 0], ["Se", "4i", 0.2557, 0, 0.758], ["Se", "8j", 0.2491, 0.1676, 0.257]], "relaxed_in": "r²SCAN", "starting_structure": "a calculated one from the Open Quantum Materials Database"}, "ground_state": {"method": "r²SCAN", "program": "dft", "energy_above_hull_meV_per_atom": 35, "band_gap_eV": 0.0, "magnetic_order": "antiferromagnetic", "kind_of_order_is_decided_in_this_method": false}, "notes_on_the_results": {"notes": ["The structure was relaxed as a metal's, since r²SCAN leaves it no gap.", "The remaining notes are on the crystal's structure and ground state.", "The crystal lies 35 meV per atom above another structure of this formula, one from OQMD in space group P2_1/m.", "The magnetic order is undecided, since the lowest states are too close to rank with confidence.", "In its magnetic order, a distortion strains the crystal by up to 0.5% and shifts atoms by up to 0.08 Å, which is averaged out in the structure that is given."]}, "run_times": {"this_property": ["HSE06 single point with band energies, 3 runs (20 atoms, 32 k-points, spin-polarised): from 1.8 min (bands at 7 k-points) to 2.4 min (bands at 10 k-points) on 32 vCPUs (AMD EPYC), summing to 6.0 min.", "PBEsol+U single point, 2 runs (20 atoms, 8 k-points, spin-polarised): 18 to 22 s each on 4 vCPUs (AMD EPYC).", "PBEsol+U search for the lowest filling of the orbitals (20 atoms, 8 k-points, spin-polarised, light settings): 4.2 min on 4 vCPUs (AMD EPYC).", "Together these used 3.5 vCPU-hours."]}}